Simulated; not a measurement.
{"formula": "Ag2MnCr2S6", "space_group": "C2/m", "property": "effective masses", "method": {"name": "r²SCAN without spin–orbit coupling or phonons, as the bare bands' conductivity masses, averaged over each edge's carriers at 300 K", "program": "The DFT code and BoltzTraP2 26.3.1", "known_error": "We have no test on magnets, whose masses depend strongly on the functional."}, "notes": ["A carrier's mass is the harmonic mean over directions.", "The distance to the next band is the least at one k-point, among the states within 0.1 eV of the edge.", "The moments are held in their order, which a real crystal may have lost at 300 K. Another order, even of nearly the same energy, can halve or double a heavy mass.", "The remaining notes are on the crystal's structure and ground state.", "A non-collinear magnetic order, of which none was calculated, may be lower.", "r²SCAN can choose the wrong magnetic order, or give one to a crystal that really has none."], "caution": "The crystal's structure or ground state is in some doubt; see the notes after the results.", "structure": {"cell": {"a": 6.039, "b": 10.418, "c": 7.238, "beta": 98.15}, "sites": [["Ag", "4g", 0, 0.1524, 0], ["Mn", "2c", 0, 0, 0.5], ["Cr", "4h", 0, 0.3385, 0.5], ["S", "4i", 0.356, 0, 0.6825], ["S", "8j", 0.1337, 0.165, 0.3228]], "relaxed_in": "r²SCAN", "starting_structure": "a calculated one from the Alexandria database"}, "values": {"electron_mass_mₑ": 2.1, "electron_masses_by_direction_mₑ": {"along a": 1.3, "normal to the ab plane": 2.6, "along b": 3.5}, "electron_density_of_states_mass_mₑ": 3.1, "effective_density_of_conduction_states_at_300_K_per_cm3": 1.3e+20, "distance_to_the_next_conduction_band_of_its_spin_eV": 0.16, "hole_mass_mₑ": 2.4, "hole_masses_by_direction_mₑ": {"along b": 1.1, "along a": 3.5, "normal to the ab plane": 32}, "hole_density_of_states_mass_mₑ": 2.8, "effective_density_of_valence_states_at_300_K_per_cm3": 1.2e+20, "distance_to_the_next_valence_band_of_its_spin_eV": 0.05}, "ground_state": {"method": "r²SCAN", "program": "dft", "energy_above_hull_meV_per_atom": 35, "magnetic_order": "antiferromagnetic"}, "notes_on_the_results": {"notes": ["The magnetic cell is twice as large as the crystal's primitive cell. That folds the bands, so the next band can be the same one, brought from another wavevector.", "The remaining notes are on the crystal's structure and ground state.", "Without a U, the gap in r²SCAN of a compound with moments on an open d shell can be several times too narrow."]}, "run_times": {"this_property": ["r²SCAN single point with band energies, 6 runs (22 atoms, 96 k-points, spin-polarised): from 20 s (bands at 1 k-point) to 1.9 min (bands at 320 k-points) on 16 vCPUs (AMD EPYC), summing to 6.8 min.", "BoltzTraP2, band interpolation and Boltzmann transport (22 atoms, 14 bands, 501 irreducible k-points): 7 s on 4 vCPUs (AMD EPYC).", "Together these used 1.8 vCPU-hours."]}}